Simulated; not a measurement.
{"formula": "Ti4IrPd", "space_group": "P4/mmm", "property": "optical response and colour of a metal", "method": {"name": "r²SCAN", "program": "dft", "known_error": "In our tests on 21 metals, its reflectance near 633 nm missed the measured one by 4 percentage points in the median, but by 19 to 28 in copper, TiN and AuAl₂, and in an earlier test by 38 in VN."}, "notes": ["The spectrum is that of independent particles, without local fields or spin–orbit coupling. The free electrons' damping isn't calculated, but taken as 0.1 eV. The transitions between bands are smeared by 0.1 eV, and their lifetimes, which would smooth peaks and dips, are left out.", "A reflectance is a flat surface's at normal incidence, and the colour is that of its mirror reflection in daylight. They and ε are means over polarisations. The film is free-standing and has that mean ε, and the sunlight is AM1.5G. The sphere is far smaller than the wavelength, and a value for a range is a mean over photon energy.", "The lowest plasmon is taken as the first energy at which ε₁ rises through zero with an ε₂ under 2, or under 5 if that zero is sharp. The strongest peak of energy loss can lie far higher. Over 8 eV ε₁ often grazes zero, so the plasmon can be many eV wide, and another zero could have counted. Its energy hasn't been tested against measurement."], "values": {"unscreened_plasma_energy_of_free_electrons_eV": 3.8, "least_unscreened_plasma_energy_over_polarisations_eV": 2.72, "polarisation_of_plasmon_and_onset": "across c", "lowest_plasmon_eV": 11.4, "interband_onset_eV": null, "reflectance_percent": {"450 nm": 56, "550 nm": 60, "633 nm": 58, "650 nm": 58}, "permittivity_at_633_nm": {"ε1": 3.1, "ε2": 30}, "interband_ε2": {"0.5 eV": 44, "0.75 eV": 57, "1 eV": 41, "1.25 eV": 32, "1.5 eV": 34, "2 eV": 30, "3 eV": 14, "5 eV": 11}, "colour_CIELAB": {"L*": 82, "a*": -2, "b*": 3, "C*": 4}, "sunlight_absorbed_by_an_opaque_piece_percent": 40, "daylight_through_a_10_nm_film_percent": 15, "width_of_hyperbolic_range_eV": 0.0, "absorption_of_a_small_sphere_in_water_um2_per_um3": {"400 to 700 nm": 13, "700 to 1350 nm": 3.9}, "mean_interband_ε2_from_800_to_2500_nm": 41}, "structure": {"cell": {"a": 3.06, "c": 9.987}, "sites": [["Ti", "2g", 0, 0, 0.3328], ["Ti", "2h", 0.5, 0.5, 0.1596], ["Ir", "1a", 0, 0, 0], ["Pd", "1d", 0.5, 0.5, 0.5]], "relaxed_in": "r²SCAN", "starting_structure": "a calculated one from the Open Quantum Materials Database"}, "ground_state": {"method": "r²SCAN", "program": "dft", "energy_above_hull_meV_per_atom": 6, "magnetic_order": "none"}, "notes_on_the_results": {"notes": ["The free electrons' plasma energy is 3.80 eV (4.2 across c and 2.7 along c). The plasmon is given for light polarised across c, where the crystal conducts best. That polarisation's ε₁ first rises through zero at 0.53 eV, but with an ε₂ of 56 that is too damped to count as a plasmon. The lowest zero that is sharp, or has little loss, is the plasmon at 11.40 eV.", "Up to 8 eV, the mean ε₂ of the transitions between bands has local peaks of 57 at 0.8 eV and 18 at 3.9 eV. For light polarised across c, the ε₂ of the transitions between bands is already over 1 at 0.3 eV, the lowest energy that is looked at, so no onset is given. A clear window, in which it stays under 1 just above the plasmon, is looked for only where the plasmon lies under 5 eV.", "At 633 nm, depending on the polarisation, it reflects 61% across c and 54% along c, a contrast of 7 points.", "The absorption of a small sphere of it in water has no strong, clear peak between 0.5 and 5 eV, but rises to 45 μm² per μm³ by 5 eV. The sphere's plasmon needs ε₁ near −3.5 and a small ε₂.", "From 2.05 eV to 3.22 eV, ε₁ is negative for one polarisation and positive for another, and that is the widest of several such stretches. But to count as hyperbolic it has to be larger in size than ε₂ in both, and no such range is 0.05 eV wide. Within that stretch it comes nearest at 3.05 eV, where ε is −2.5 + 13i across c and 2.8 + 15i along c."]}, "run_times": {"this_property": ["r²SCAN single point with independent-particle optics (6 atoms, 588 k-points, 147-point k-mesh for the optics, 102 bands, k·p interpolation between the k-points): 48 s on 4 vCPUs (AMD EPYC)."]}}